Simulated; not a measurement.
{"formula": "C4H5AgN2", "space_group": "P2_1/c", "property": "point defect", "of": {"defect": "P on N's site", "site": ["N", "4e", 0.3353, 0.746, 0.3643]}, "method": {"name": "r²SCAN+rVV10 supercell at one k-point, searched from several starting structures in PBEsol, relaxed in VASP, given its energies by single points in our DFT code, corrected for its size, and set against HSE06's band edges", "program": "VASP 6.6.1 for the supercells' structures, with our DFT code for their energies, our DFT code for the band edges and the permittivity, and pydefect 0.10.1 for the correction", "known_error": "This sort of defect wasn't checked systematically, but donors' levels deeper than 0.1 eV were 0.4 eV from measured ones on average, and anion vacancies' 0.6 eV; formation energies were 0.5 eV off for Schottky and Frenkel pairs, nearly all in halides, and a like calculation of neutral oxygen vacancies was 0.8 eV off. All those tests but the oxygen vacancies' had VASP's energies for the supercells, and not our DFT code's. The cells weren't relaxed again in our DFT code, which would usually change the energies only slightly."}, "notes": ["The remaining notes are on the crystal's structure and ground state.", "The gap in r²SCAN+rVV10 is typically 20 to 30% too narrow, by our tests."], "caution": "Some of these results are doubtful; see the notes after them.", "structure": {"cell": {"a": 7.372, "b": 5.81, "c": 12.807, "beta": 121.6}, "sites": [["Ag", "2a", 0, 0, 0], ["Ag", "2b", 0.5, 0, 0], ["C", "4e", 0.1565, 0.0655, 0.2717], ["C", "4e", 0.2646, 0.5464, 0.8818], ["C", "4e", 0.2666, 0.7368, 0.2443], ["C", "4e", 0.308, 0.5442, 0.1842], ["N", "4e", 0.1581, 0.5724, 0.685], ["N", "4e", 0.3353, 0.746, 0.3643], ["H", "4e", 0.0805, 0.2317, 0.2492], ["H", "4e", 0.1595, 0.4795, 0.1054], ["H", "4e", 0.2975, 0.4918, 0.9704], ["H", "4e", 0.3848, 0.0973, 0.7482], ["H", "4e", 0.4125, 0.598, 0.1517]], "relaxed_in": "r²SCAN+rVV10", "starting_structure": "a measured one from the Crystallography Open Database"}, "values": {"host_band_gap_eV": 4.58, "stable_charges": [0], "further_charges_may_be_stable": true, "transition_levels": [], "formation_energy_with_fermi_level_at_valence_band_top_eV": {"+1": 2.55, "0": 2.27}, "formation_energy_with_fermi_level_in_mid_gap_eV": 2.27, "growth_for_these_energies": {"chemical_potentials_from_elements_at_0_K_eV": {"P": -1.48, "N": -0.14}, "in_equilibrium_with": ["the phases into which the crystal would decompose, in its place", "elemental C", "solid C₃H₆N₆", "solid P₃N₉H₁₂ from the Materials Project"]}}, "ground_state": {"method": "r²SCAN+rVV10", "program": "our DFT code", "energy_above_hull_meV_per_atom": 194, "magnetic_order": "none"}, "notes_on_the_results": {"notes": ["Charges from +2 to −2 were calculated, in a supercell of 96 atoms whose images lie 9.4 Å apart. There, at one mean-value k-point, away from Γ, VASP relaxed 17 defect structures with PBEsol, and then, with r²SCAN+rVV10, the best at each charge that the defect held. A relaxation stops, often at its first step in the second functional, once it is predicted to gain under 4 meV more in the first or 8 meV in the second, and that gain is counted. One that runs out of steps may have up to 50 meV left. The size correction (after Kumagai and Oba) uses a static permittivity taken as 3.3 to 3.9 by axis. In our DFT code's perturbation theory with r²SCAN a polar vibration is too near zero in frequency to fix the permittivity, and that vibration is taken as real and very soft. Of two sites it is on the one that is lowest at a charge of 0, by 0.13 eV in PBEsol. Its other charges were started only there, and on another site its levels may differ.", "Aligned by the mean electrostatic potential, HSE06's valence-band top lies 0.44 eV below r²SCAN+rVV10's, and its conduction-band bottom 0.42 eV above r²SCAN+rVV10's, whose gap is 3.71 eV with the supercell's settings. Unless it is said below, a deep level stays put while those edges move, so its depth changes by that edge's shift.", "The formation energies and levels are from single points in our DFT code with r²SCAN+rVV10, at the same k-point, on the structures that VASP relaxed: the perfect cell's and the defect's at charges of +1, 0, −1 and −2. The elements' energies are our DFT code's too, as the chemical potentials are. The structures, the spins, the orbitals that decide which states count and the relaxation that follows a capture are VASP's. So are r²SCAN's own gap and band edges above.", "No positive state was found to be stable in the gap (though the crossing (+1/0) lies only 0.28 eV inside the valence band).", "At a charge of 0, it has 2 C at 1.72 Å, where N had 2 C at 1.34 to 1.38 Å, and lies 0.3 Å off the site. At a charge of −1, with one unpaired electron and 57% of the atoms' spin on one C and two Ag, it has 2 C at 1.73 to 1.76 Å, where N had 2 C at 1.34 to 1.38 Å, and lies 0.3 Å off the site, and one Ag atom has moved 0.7 Å off its site.", "At a charge of −2 it or the atoms near it can rearrange, but the best such structure that was found misses being stable by 0.01 eV where it comes nearest: it has 2 C at 1.73 to 1.76 Å, where N had 2 C at 1.34 to 1.38 Å, and lies 0.5 Å off the site, and 2 Ag atoms have moved 0.8 to 1.1 Å towards the defect's site.", "By these energies the crystal can't form from H₂ and N₂ at 1000 K and 1 bar (−0.71 eV for H and −1.03 eV for N), so, of the growths that its competing phases allow, the one that needs the least of those gases is taken, whether or not it is the best. These energies put the crystal 194 meV per atom above its competing phases of other formulas, so it is taken as level with them, which narrows the chemical potentials' range or fixes them.", "The following capture's numbers are only for information, and aren't settled, since the energy of one of its two charges isn't. At a charge of −1 the defect can capture a hole from the valence-band top, which frees 4.03 eV. The atoms then move, by 7.2 amu^½ Å in mass-weighted distance, and give 0.38 eV to phonons, so the emission peaks at 3.64 eV. Of that relaxation, 0.05 eV is the correction for the cell's size, mostly for the ions' polarisation beyond it. The motion and its forces are only those within the cell. By the forces that set off that motion, the phonons' mean energy is 51 meV, and so the Huang–Rhys factor is 7.5. That makes the band 0.33 eV wide at half its height in the cold, and 0.38 eV at 300 K. The two states' parabolas cross 8.7 eV up, which is the classical barrier to capture without light. Any error in HSE06's gap passes into these energies.", "At a charge of −1, but for the move of the conduction-band bottom to HSE06's, electrons are bound hardly more deeply than in the perfect crystal, if at all, and may lie on the host. So that charge isn't counted. Whether a charge more negative than 0 is stable isn't known, since that turns on an energy that this method can't give.", "These numbers aren't settled, and are only for information. With the Fermi level at the valence-band top, the formation energy came out at 6.30 eV at a charge of −1 and 10.89 eV at −2. Counted from the valence-band top, the runs put the level (0/−1) at 4.03 eV.", "No growth is in equilibrium with so unstable a crystal. Its own atoms' chemical potentials are on average 0.19 eV higher than those that are used, and one element's may be many times that, which would shift the formation energies, but not the levels. The supercell's shape and volume were held, and the strain around this P reaches its images, so the formation energies may be too high or too low.", "At a charge of +1, where it isn't stable, the last carriers may be the band's own, which only so small a cell holds near the defect. An electron that might trap itself beside it wasn't sought. Only the nearest neighbours are listed, so longer bonds may be left out. HSE06 often makes so wide a gap too narrow, by a few tenths of an eV or, in the widest, by over 2 eV, so levels may lie further from one edge or both than is given, and one just inside the true gap may be missed. The edges' error also passes into the formation energies of charged states, and of those with a shallow or localised carrier.", "The remaining notes are on the crystal's structure and ground state.", "Its volume ends 7% smaller than in the measured structure from which it began. The calculation leaves out thermal and zero-point expansion."]}, "run_times": {"this_property": ["Our DFT code, r²SCAN single point (48 atoms, 18 k-points): 17 s on 4 vCPUs (AMD EPYC).", "Our DFT code, r²SCAN single point (48 atoms, 90 k-points): 19 s on 16 vCPUs (AMD EPYC).", "Our DFT code, r²SCAN single point with band energies, 2 runs (48 atoms, 18 k-points): 11 s (bands at 26 k-points) and 19 s (bands at 73 k-points) on 16 vCPUs (AMD EPYC).", "Our DFT code, HSE06 single point with band energies (48 atoms, 18 k-points, bands at 3 k-points): 2.9 min on 16 vCPUs (AMD EPYC).", "Our DFT code, r²SCAN single point with band energies (48 atoms, 48 k-points, bands at 4 k-points): 10 s on 16 vCPUs (AMD EPYC).", "Our DFT code, r²SCAN DFPT Γ-point phonons, permittivity and Born charges with their ground state (48 atoms, 18 k-points, further k-points of its own for the field's response): 92 s on 16 vCPUs (AMD EPYC).", "pydefect, finite-size charge corrections, 19 runs: 2 to 4 s each on 4 vCPUs (AMD EPYC), summing to 56 s.", "Our DFT code, r²SCAN+rVV10 single point, 5 runs (96 atoms, 1 k-point): from 18 s to 36 s (spin-polarised, charged cell) on 4 vCPUs (Intel Xeon), summing to 2.0 min.", "Our DFT code, r²SCAN+rVV10 single point with band energies (48 atoms, 48 k-points, bands at 4 k-points): 47 s on 4 vCPUs (Intel Xeon).", "Its runs, timed or not, include those on the perfect crystal, and any on an element, but not those behind its hull of competing phases."]}}